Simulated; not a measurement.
{"formula": "Rb2LiBO3", "space_group": "C2", "property": "electric field gradients and quadrupole couplings", "method": {"name": "r²SCAN", "program": "dft", "known_error": "In our tests on 74 crystals, 83 quadrupole couplings of various elements lay typically 10% from the measured ones, and within 25% four times in five, though small ones can be far off."}, "notes": ["The gradients are for atoms at rest. Vzz is the tensor's principal value of largest size. A coupling is the size of eQVzz/h, for the isotope's tabulated quadrupole moment Q (Stone, IAEA, INDC(NDS)-0833, 2021). A site's number counts its element's sites in the structure's order.", "The remaining notes are on the crystal's structure and ground state.", "The gap in r²SCAN is typically 20 to 30% too narrow, by our tests."], "caution": "Some of these results are doubtful; see the notes after them.", "structure": {"cell": {"a": 9.03, "b": 6.162, "c": 7.759, "beta": 102.47}, "sites": [["Rb", "2a", 0, 0, 0], ["Rb", "2b", 0, 0.1717, 0.5], ["Rb", "4c", 0.1742, 0.6702, 0.6815], ["Li", "4c", 0.1343, 0.4153, 0.9705], ["B", "4c", 0.1511, 0.6391, 0.2132], ["O", "4c", 0.0662, 0.4462, 0.1962], ["O", "4c", 0.1401, 0.7938, 0.3369], ["O", "4c", 0.2421, 0.6722, 0.0903]], "relaxed_in": "r²SCAN", "starting_structure": "a calculated one from the Open Quantum Materials Database"}, "values": {"sites": {"Rb1": {"Vzz_1e21_V_per_m2": -5.57, "asymmetry": 0.17, "isotope": "87Rb", "quadrupole_coupling_size_MHz": 18.0, "highest_NQR_line_MHz": 9.03}, "Rb2": {"Vzz_1e21_V_per_m2": -3.09, "asymmetry": 0.35, "isotope": "87Rb", "quadrupole_coupling_size_MHz": 9.97, "highest_NQR_line_MHz": 5.09}, "Rb3": {"Vzz_1e21_V_per_m2": 4.26, "asymmetry": 0.66, "isotope": "87Rb", "quadrupole_coupling_size_MHz": 13.8, "highest_NQR_line_MHz": 7.37}, "Li": {"Vzz_1e21_V_per_m2": 0.27, "asymmetry": 0.33, "isotope": "7Li", "quadrupole_coupling_size_MHz": 0.263, "highest_NQR_line_MHz": 0.134}, "B": {"Vzz_1e21_V_per_m2": 2.58, "asymmetry": 0.16, "Vzz_axis": "at 89° to its shortest bond (to O)", "isotope": "11B", "quadrupole_coupling_size_MHz": 2.54, "highest_NQR_line_MHz": 1.27}, "O1": {"Vzz_1e21_V_per_m2": -5.94, "asymmetry": 0.84, "isotope": "17O", "quadrupole_coupling_size_MHz": 3.68, "highest_NQR_line_MHz": 0.998}, "O2": {"Vzz_1e21_V_per_m2": -7.06, "asymmetry": 0.42, "isotope": "17O", "quadrupole_coupling_size_MHz": 4.37, "highest_NQR_line_MHz": 1.27}, "O3": {"Vzz_1e21_V_per_m2": -5.84, "asymmetry": 0.75, "isotope": "17O", "quadrupole_coupling_size_MHz": 3.61, "highest_NQR_line_MHz": 0.995}}}, "ground_state": {"method": "r²SCAN", "program": "dft", "energy_above_hull_meV_per_atom": 0, "magnetic_order": "none"}, "notes_on_the_results": {"notes": ["By Löwdin's projections, B's p orbital along the axis of Vzz holds 0.63 electrons, and the two across it 0.66 each on average. These counts move charge from anions to cations, so they compare only between sites with like neighbours, and to about 0.03 electron. In our tests an imbalance of under 0.2 electron followed the gradient poorly.", "Where the asymmetry is near 1, Vzz's sign and axis say little."]}, "run_times": {"this_property": ["r²SCAN single point with electric field gradients (14 atoms, 192 k-points): 21 s on 4 vCPUs (Intel Xeon).", "r²SCAN single point (14 atoms, 192 k-points): 27 s on 4 vCPUs (Intel Xeon).", "Together these used 3.2 vCPU-minutes."]}}